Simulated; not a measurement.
{"formula": "La2Pt2SbP", "space_group": "P3m1", "property": "relaxed structure and formation energy", "method": {"name": "r²SCAN", "program": "our DFT code", "known_error": "On compounds other than oxides and halides in our tests, it missed measured formation enthalpies by 0.06 eV per atom and volumes by 1.6% on average. Its competing phases and elements may have used any of our builds. Put on one zero, their energies agreed within 0.13 meV per atom in nine of ten, but about one magnetic run in fifty ended in another state."}, "notes": ["DFT took every step of the relaxation. No distortion of lower symmetry was looked for, except any that an order of spins or orbitals brings, so the crystal may be unstable against one.", "The values with spin–orbit coupling rest on a further run, with no atom moved. All the others leave it out. In our tests on six compounds, our DFT code and VASP differed by 0.01 eV per atom on average in the coupling's effect on the formation energy.", "The hull is built from a list of measured and predicted phases of these elements, in the same method. Most of those were relaxed by a learned potential and then loosely by DFT, which in a few left the potential's cell as it was.", "In our tests the cohesive energies of 22 transition metals missed by 0.4 eV per atom on average, and a compound carries its elements' errors in proportion.", "The states at the Fermi level are averaged over about 0.1 eV.", "A label such as La1 counts that element's sites, in the structure's order.", "Our list of phases has no other structure of this formula, so none was compared."], "structure": {"cell": {"a": 4.413, "c": 8.375}, "sites": [["La", "1a", 0, 0, 0], ["La", "1a", 0, 0, 0.4688], ["Pt", "1b", "1/3", "2/3", 0.23], ["Pt", "1c", "2/3", "1/3", 0.7107], ["Sb", "1b", "1/3", "2/3", 0.7447], ["P", "1c", "2/3", "1/3", 0.2297]], "relaxed_in": "r²SCAN", "before_relaxation": {"source": "a calculated one from the Open Quantum Materials Database", "space_group": "P3m1", "cell": {"a": 4.431, "c": 8.343}, "sites": [["La", "1a", 0, 0, 0], ["La", "1a", 0, 0, 0.4688], ["Pt", "1b", "1/3", "2/3", 0.2242], ["Pt", "1c", "2/3", "1/3", 0.7059], ["Sb", "1b", "1/3", "2/3", 0.7478], ["P", "1c", "2/3", "1/3", 0.2367]]}}, "values": {"formation_energy_eV_per_atom": -1.389, "energy_above_hull_meV_per_atom": 57, "cohesive_energy_eV_per_atom": 5.58, "band_gap_eV": 0.0, "states_at_fermi_level_per_eV_per_atom": 0.34, "unenhanced_sommerfeld_coefficient_mJ_per_K2_per_mol_of_atoms": 0.81, "density_g_per_cm3": 9.65, "volume_Å3_per_atom": 23.54, "magnetic_order": "none", "formation_energy_with_spin_orbit_eV_per_atom": -1.369, "band_gap_with_spin_orbit_eV": 0.0, "states_at_fermi_level_with_spin_orbit_per_eV_per_atom": 0.34, "dimensions_of_bonding": 3, "is_polar": true, "nearest_neighbours_Å": {"Pt–P": 2.55, "Pt–Sb": 2.56, "La–P": 3.19, "La–Pt": 3.19}, "neighbours": {"La1": "3 P at 3.19 Å, 6 Pt (3 at 3.19 and 3 at 3.52 Å), 3 Sb at 3.33 Å and 1 La at 3.93 Å", "La2": "6 Pt (3 at 3.24 and 3 at 3.26 Å), 3 P at 3.24 Å, 3 Sb at 3.44 Å and 1 La at 3.93 Å", "Pt1": "3 P at 2.55 Å and 6 La (3 at 3.19 and 3 at 3.24 Å) [PtP₃ trigonal plane]", "Pt2": "3 Sb at 2.56 Å and 6 La (3 at 3.26 and 3 at 3.52 Å)", "Sb": "3 Pt at 2.56 Å and 6 La (3 at 3.33 and 3 at 3.44 Å)", "P": "3 Pt at 2.55 Å and 6 La (3 at 3.19 and 3 at 3.24 Å)"}, "lowest_mixture_of_other_formulas": [{"formula": "LaPtP", "space_group": "P6_3/mmc", "share_of_atoms": 0.5, "formation_energy_eV_per_atom": -1.553, "structure_is_from": "the Materials Project"}, {"formula": "LaPtSb", "space_group": "P6_3mc", "share_of_atoms": 0.5, "formation_energy_eV_per_atom": -1.339, "structure_is_by_analogy": true}], "energy_above_that_mixture_meV_per_atom": 57}, "notes_on_the_results": {"notes": ["Through its 3 P, each La shares a face with 1 La, edges with 3 Pt, and corners with 12 La (La–P–La 86 to 133°) and 3 Pt. Through its 3 P, Pt1 shares edges with 6 La, and corners with 6 La and 6 Pt (Pt–P–Pt 120°). That count leaves out Sb.", "The formation energy is relative to double hcp La, fcc Pt, rhombohedral Sb and black P (measured enthalpies usually start from red P or else from white P, which lies higher).", "No lower state came from starting with parallel spins."]}, "run_times": {"relaxation_and_ground_state": ["The learned potential PET-MAD, first guess at the structure, which DFT may not use (6 atoms): 12 s on 4 vCPUs (AMD EPYC).", "Our DFT code, r²SCAN single point, 10 runs (6 atoms): from 8 s (243 k-points, light settings) to 21 s (726 k-points) on 4 vCPUs (AMD EPYC), summing to 2.3 min.", "Our DFT code, r²SCAN relaxation, 3 runs (6 atoms): from 16 s (144 k-points, 4 steps) to 25 s (375 k-points, 5 steps) on 4 vCPUs (AMD EPYC), summing to 62 s.", "Our DFT code, r²SCAN single point with band energies (6 atoms, 375 k-points, bands at 208 k-points): 28 s on 4 vCPUs (AMD EPYC).", "Our DFT code, r²SCAN single point with density of states (6 atoms, 196 k-points, 1,568-point k-mesh for the density of states): 17 s on 4 vCPUs (AMD EPYC).", "Our DFT code, r²SCAN+SOC single point with density of states (6 atoms, 196 k-points, 1,568-point k-mesh for the density of states): 30 s on 16 vCPUs (AMD EPYC).", "Together these used 25 vCPU-minutes."]}}